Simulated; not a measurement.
{"formula": "Ca4As2Te", "space_group": "Fd-3m", "property": "Bader charges", "method": {"name": "r²SCAN+rVV10, with Bader's analysis of the density", "program": "our DFT code", "known_error": "In our tests on over 100 crystals, our DFT code's and VASP's mean charges of an element differed by 0.01 e in the median, and by about 0.3 e at most, in perchlorates, where our DFT code's match a calculation with all the electrons."}, "notes": ["A Bader charge is not an oxidation state: in a salt it's usually smaller, and in an alloy it also counts how the atoms share the space.", "Our own script averages the atoms' charges, and gives any maximum of the density on a bond between two like atoms of a non-metal or metalloid to those atoms.", "The values leave out spin–orbit coupling.", "The remaining notes are on the crystal's structure and ground state.", "The gap in r²SCAN+rVV10 is typically 20 to 30% too narrow, by our tests."], "caution": "The crystal's structure or ground state is in some doubt; see the notes after the results.", "structure": {"origin_choice": 2, "cell": {"a": 12.483}, "sites": [["Ca", "32e", 0.2323, 0.2323, 0.2323], ["As", "16c", 0, 0, 0], ["Te", "8b", 0.375, 0.375, 0.375]], "relaxed_in": "r²SCAN+rVV10", "starting_structure": "a calculated one from the Alexandria database"}, "values": {"mean_charges_e": {"Ca": 1.44, "As": -2.11, "Te": -1.54}, "mean_basin_volumes_Å3": {"Ca": 16.8, "As": 51.8, "Te": 72.4}}, "ground_state": {"method": "r²SCAN+rVV10", "program": "our DFT code", "energy_above_hull_meV_per_atom": 107, "magnetic_order": "none"}, "notes_on_the_results": {"notes": ["The remaining notes are on the crystal's structure and ground state.", "The crystal lies 107 meV per atom above another structure of this formula, one from our own calculations in space group I-42d."]}, "run_times": {"this_property": ["Our DFT code, r²SCAN+rVV10 single point with Bader charges (14 atoms, 5×5×5 k-mesh): 33 s on 4 vCPUs (AMD EPYC)."]}}